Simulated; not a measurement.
{"formula": "KAuGeS3", "space_group": "P2_1/c", "property": "band gap", "method": {"name": "HSE06, without phonons or spin–orbit coupling, but for the values that name the coupling", "program": "dft", "known_error": "In our tests on 150 semiconductors to which it gave 1 to 4 eV, HSE06 missed the measured gap by 0.3 eV on average, and was up to about 1 eV too narrow in ionic ones."}, "notes": ["The change that spin–orbit coupling makes to the gap is from HSE06 made self-consistent with it.", "HSE06's band edges weren't searched for again with the coupling, so its gap with that may really be narrower.", "In our tests on 16 gaps under 4 eV, HSE06 with the coupling was 0.2 eV narrower than measured on average, and it can be 1 eV narrower in an ionic crystal.", "Coordinates of k are in the reciprocal axes of the conventional cell."], "caution": "The crystal's structure or ground state is in some doubt; see the notes after the results.", "values": {"band_gap_eV": 3.16, "gap_type": "indirect", "valence_top_at": "Γ", "conduction_bottom_at": "zone-boundary point k = (0.5, 0, 0)", "least_direct_gap_eV": 3.21, "least_direct_gap_at": "zone-boundary point k = (0.5, 0, 0)", "band_gap_with_spin_orbit_eV": 3.02, "least_direct_gap_with_spin_orbit_eV": 3.05}, "structure": {"cell": {"a": 10.616, "b": 11.01, "c": 11.653, "beta": 119.13}, "sites": [["K", "4e", 0.0887, 0.23, 0.1233], ["K", "4e", 0.3722, 0.7348, 0.7021], ["Au", "4e", 0.0123, 0.5911, 0.1396], ["Au", "4e", 0.0158, 0.583, 0.6803], ["Ge", "4e", 0.334, 0.5012, 0.4186], ["Ge", "4e", 0.3359, 0.0045, 0.4455], ["S", "4e", 0.1823, 0.5026, 0.4991], ["S", "4e", 0.2071, 0.6638, 0.8678], ["S", "4e", 0.2138, 0.1723, 0.4274], ["S", "4e", 0.2326, 0.5025, 0.2024], ["S", "4e", 0.4773, 0.0269, 0.3501], ["S", "4e", 0.499, 0.1506, 0.9916]], "relaxed_in": "r²SCAN+rVV10", "starting_structure": "a measured one from the Crystallography Open Database"}, "ground_state": {"method": "r²SCAN+rVV10", "program": "dft", "energy_above_hull_meV_per_atom": 0, "band_gap_eV": 2.51, "band_gap_with_spin_orbit_eV": 2.36, "magnetic_order": "none"}, "notes_on_the_results": {"notes": ["The remaining notes are on the crystal's structure and ground state.", "The ground state's band edges weren't searched for again with spin–orbit coupling, so its gap with that may be too wide."]}, "run_times": {"this_property": ["HSE06 single point with band energies (48 atoms, 4 k-points, bands at 6 k-points): 72 s on 32 vCPUs (Intel Xeon).", "HSE06 single point (48 atoms, 4 k-points): 35 s on 32 vCPUs (Intel Xeon).", "HSE06+SOC single point (48 atoms, 4 k-points): 3.9 min on 32 vCPUs (Intel Xeon).", "Together these used 3.0 vCPU-hours."]}}